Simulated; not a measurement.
{"formula": "Sr2CuGe2Si", "space_group": "Fmmm", "property": "plasma frequency and Fermi velocity", "method": {"name": "r²SCAN", "program": "The DFT code and BoltzTraP2 26.3.1", "known_error": "In our tests on 28 metals, its plasma frequencies missed the measured ones by 13% in the median and were mostly too high, most of all in the magnets Fe and FeSn, at 1.7 and 2.6 times the measured."}, "notes": ["BoltzTraP2 interpolated the bands from 136 irreducible k-points. The sums over the Fermi surface are at 300 K, without spin–orbit coupling. The plasma frequency is Drude's, unscreened. All electrons are taken to have one mean free path λ, which isn't calculated. Correlations that make electrons heavier are left out."], "values": {"plasma_frequency_eV": 1.69, "rms_fermi_velocity_1e5_m_per_s": 4.29, "resistivity_times_mean_free_path_1e-16_ohm_m2": 77.3, "lowest_plasma_frequency_eV": 1.26, "highest_plasma_frequency_eV": 1.92, "resistivity_times_mean_free_path_along_best_axis_1e-16_ohm_m2": 59.2, "resistivity_times_mean_free_path_along_worst_axis_1e-16_ohm_m2": 138}, "structure": {"cell": {"a": 8.344, "b": 9.316, "c": 14.469}, "sites": [["Sr", "8f", 0.25, 0.25, 0.25], ["Sr", "8h", 0, 0.2452, 0], ["Cu", "8i", 0, 0, 0.3291], ["Ge", "16n", 0.2459, 0, 0.4138], ["Si", "8i", 0, 0, 0.1695]], "relaxed_in": "r²SCAN", "starting_structure": "a calculated one from the Open Quantum Materials Database"}, "ground_state": {"method": "r²SCAN", "program": "dft", "energy_above_hull_meV_per_atom": 3, "magnetic_order": "none"}, "notes_on_the_results": {"notes": ["The plasma frequency is 1.92 eV along c, 1.80 along a and 1.26 along b, with a root mean square of 1.69. On their own k-mesh, these sums have 0.14 states per eV and atom at the Fermi level.", "The resistivity times λ is 59.2 × 10⁻¹⁶ Ω m² along c, 68.3 along a and 138 along b, with a harmonic mean of 77.3."]}, "run_times": {"this_property": ["r²SCAN single point with band energies, 3 runs (12 atoms, 189 k-points): from 13 s (bands at 62 k-points) to 32 s (bands at 320 k-points) on 16 vCPUs (AMD EPYC), summing to 62 s.", "BoltzTraP2, band interpolation and Boltzmann transport, 2 runs (12 atoms, 5 bands): 4 s (62 irreducible k-points) and 4 s (136 irreducible k-points) on 4 vCPUs (AMD EPYC).", "Together these used 17 vCPU-minutes."]}}